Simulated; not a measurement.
{"formula": "NaMn2S4", "space_group": "P2/m", "property": "band gap", "method": {"name": "HSE06, without phonons or spin–orbit coupling", "program": "dft", "known_error": "In our tests HSE06 left no gap in two magnets that are measured to have one of about 1 eV or more."}, "notes": ["The calculation keeps the crystal's symmetry, so it could miss a gap that needs orbitals or charges to order, or atoms to pair.", "The remaining notes are on the crystal's structure and ground state.", "Without a U, r²SCAN can turn an insulating sulfide or selenide with moments into a metal, as r²SCAN did GaV₄S₈ in our tests, though most such metals had no gap in HSE06 either.", "r²SCAN can give a metal moments that are too large, or that the real one lacks, and can choose the wrong order."], "caution": "The crystal's structure or ground state is in some doubt; see the notes after the results.", "values": {"band_gap_eV": 0.0}, "structure": {"cell": {"a": 5.877, "b": 3.498, "c": 6.809, "beta": 91.29}, "sites": [["Na", "1a", 0, 0, 0], ["Mn", "1c", 0, 0, 0.5], ["Mn", "1h", 0.5, 0.5, 0.5], ["S", "2m", 0.3338, 0, 0.6926], ["S", "2n", 0.1669, 0.5, 0.3048]], "relaxed_in": "r²SCAN", "starting_structure": "a calculated one from the Alexandria database"}, "ground_state": {"method": "r²SCAN", "program": "dft", "energy_above_hull_meV_per_atom": 19, "band_gap_eV": 0.0, "magnetic_order": "ferrimagnetic", "kind_of_order_is_decided_in_this_method": false}, "notes_on_the_results": {"notes": ["Neither spin has a gap at the Fermi level in HSE06.", "The remaining notes are on the crystal's structure and ground state.", "Another structure of this formula, one from our own calculations in space group P2_1/m, lies 11 meV per atom below the crystal.", "Its opposed Mn moments are equal, as in an antiferromagnet, and it counts as ferrimagnetic only because no symmetry relates their sites.", "Against the structure on which the magnetic orders were first compared, the lowest one's relaxation strains the crystal by up to 3.1% and shifts atoms by up to 0.05 Å."]}, "run_times": {"this_property": ["HSE06 single point with band energies, 2 runs (7 atoms, 96 k-points, bands at 16 k-points, spin-polarised): 36 to 71 s each on 16 vCPUs (Intel Xeon).", "PBEsol+U single point, 6 runs (7 atoms, 30 k-points, spin-polarised): 6 to 12 s each on 4 vCPUs (Intel Xeon), summing to 60 s.", "PBEsol+U search for the lowest filling of the orbitals (7 atoms, 30 k-points, spin-polarised, light settings): 9 s on 4 vCPUs (Intel Xeon).", "Together these used 33 vCPU-minutes."]}}